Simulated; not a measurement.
{"formula": "C10H4Cl4N2O2", "space_group": "C2/c", "property": "band gap", "method": {"name": "HSE06, without phonons or spin–orbit coupling, but for the values that name the coupling", "program": "dft", "known_error": ""}, "notes": ["HSE06's band edges were sought on its k-mesh, at points where the ground state's bands lie at or near their edges, and where its own levels pointed to a narrower gap. So a place that symmetry doesn't fix is usually taken from those bands, and is only rough.", "Coordinates of k are in the reciprocal axes of the conventional cell."], "structure": {"cell": {"a": 17.61, "b": 4.193, "c": 17.378, "beta": 116.38}, "sites": [["C", "8f", 0.0204, 0.1521, 0.4356], ["C", "8f", 0.0562, 0.1872, 0.0614], ["C", "8f", 0.0777, 0.0431, 0.0005], ["C", "8f", 0.1826, 0.3224, 0.0838], ["C", "8f", 0.2358, 0.0122, 0.8714], ["H", "8f", 0.2037, 0.0078, 0.9123], ["H", "8f", 0.2435, 0.2258, 0.3511], ["O", "8f", 0.1236, 0.3666, 0.1141], ["N", "8f", 0.159, 0.1348, 0.0179], ["Cl", "8f", 0.0429, 0.3282, 0.3596], ["Cl", "8f", 0.1683, 0.2233, 0.7741]], "relaxed_in": "r²SCAN+rVV10", "starting_structure": "a measured one from the Crystallography Open Database"}, "values": {"band_gap_eV": 3.6, "gap_type": "indirect", "valence_top_at": "zone-boundary point k = (0.5, 0.5, 0)", "conduction_bottom_at": "near k = (0.67, 0, −0.33)", "least_direct_gap_eV": 3.7, "least_direct_gap_at": "Γ", "band_gap_with_spin_orbit_eV": 3.6}, "ground_state": {"method": "r²SCAN+rVV10", "program": "dft", "energy_above_hull_meV_per_atom": 247, "band_gap_eV": 2.87, "magnetic_order": "none"}, "notes_on_the_results": {"notes": ["Spin–orbit coupling doesn't change the gap in r²SCAN on this structure, and so is taken not to change HSE06's."]}, "run_times": {"this_property": ["HSE06 single point with band energies (44 atoms, 24 k-points, bands at 4 k-points): 63 s on 32 vCPUs (Intel Xeon).", "r²SCAN single point, 2 runs (44 atoms): 6 s (24 k-points) and 14 s (80 k-points) on 16 vCPUs (AMD EPYC).", "r²SCAN single point with band energies, 2 runs (44 atoms, 24 k-points): 15 s (bands at 38 k-points) and 16 s (bands at 63 k-points) on 16 vCPUs (AMD EPYC).", "r²SCAN+SOC single point with band energies (44 atoms, 24 k-points, with a search for the band edges over many further k-points): 27 s on 16 vCPUs (AMD EPYC).", "Together these used 54 vCPU-minutes.", "Of these, the runs added for a study of the band edges with spin–orbit coupling (methods run: r²SCAN, r²SCAN+SOC) used 21 vCPU-minutes.", "A calculation may also rest on runs that weren't added for it."]}}